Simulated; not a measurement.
{"material": "amorphous Al₀.₉In₀.₁O₁.₅ on GaN", "family": "amorphous insulators on GaN and silicon carbide", "design": {"channel": "GaN", "host": "Al", "guest": "In", "share": 0.1, "nitrogen": 0}, "what": "one periodic stack of amorphous Al₀.₉In₀.₁O₁.₅ and GaN(0001), with two interfaces", "formula": "Al45Ga120In5H18N120O84", "method": "Quenched from the melt with the learned potential PET-MAD, and partly relaxed in r²SCAN with the channel's inner planes held. The barriers use this stack's line-up, HSE06 edges for the channel, and dielectric-dependent PBE0 edges for the vibrating glass. The channel is two mirrored halves, whose backs are capped with hydrogen and face each other across a gap.", "check_against_measurements": {"summary": "Barriers for holes were compared with 18 photoemission values from three groups, mostly of simple oxides on GaN. A change of insulator within one group's values was 0.63 eV off, against 1.03 eV for predicting no change, but among the metal oxides alone it was hardly better than predicting no change. Barriers for electrons failed the same check (1.6 eV off, no better than no change), and oxynitrides, the interface's own dipole and the other properties are unchecked.", "properties": {"barrier for holes": {"bar": "missed, with an error in a change of 0.63 eV, where 0.5 was allowed and predicting no change gives 1.03", "least_change_taken_as_resolved": "0.65 eV"}}, "failed": {"barrier for electrons": "an error in a change of 1.63 eV, against a bar of 0.50 and 1.60 for predicting no change"}}, "known_limit": "Against 12 measured cases on GaN and SiC, ten of this method's conduction edges were within about 0.8 eV, as often high as low. MgO's was about 3 eV too low, and that of an oxide of Al and Ti 1.5 eV too high. So a change in the barrier for electrons between insulators was no better than predicting none.", "caveats": ["By our own rule, a cell is partly crystallised if its cations' strongest Bragg peak is over half a perfect crystal's. Glassy ones have 0.15 to 0.4 of it, and some lie between.", "The hybrid's gaps of these glasses can miss those of real films by about 2 eV either way. Silica's is 9.9 eV against a measured 8.9 (Afanas'ev and Stesmans, 2000), and MgO's barriers on GaN are 2.3 eV for holes and 0.1 for electrons, against a measured 1.2 and 2.8 (Supardan and colleagues, 2019)."], "against_photoemission": "This very pair wasn't compared. In the check's Al₂O₃ on GaN, the insulator's conduction edge over the channel's valence edge is 0.13 eV above the median of 3 series of measurements (whose values span 0.8 eV), and the barrier for holes is within 0.1 eV of the median of 2 series of measurements (whose values span 0.8 eV). This design may miss by another amount.", "quench_ps": 13.8, "partly_crystallised": false, "strongest_bragg_peak_of_the_cations": 0.202, "barriers_ev": {"electrons": 1.469, "holes": 1.428}, "r2scan_gap_at_one_k_point_ev": 2.21, "largest_force_left_ev_angstrom": 0.062, "structure_from_learned_potential": {"lattice_angstrom": [[9.567, 5.524, 0.0], [-9.567, 5.524, 0.0], [0.0, 0.0, 46.102]], "sites_fractional": [["Ga", 0.0005, 0.5011, 0.6089], ["Ga", 0.1757, 0.8327, 0.6078], ["Ga", 0.9995, 0.9943, 0.6081], ["Ga", 0.1636, 0.3325, 0.6078], ["Ga", 0.3355, 0.6618, 0.6072], ["Ga", 0.3235, 0.1651, 0.6103], ["Ga", 0.5023, 0.5028, 0.6076], ["Ga", 0.6731, 0.8357, 0.6094], ["Ga", 0.4993, 0.9978, 0.605], ["Ga", 0.659, 0.3289, 0.6075], ["Ga", 0.8421, 0.6671, 0.6086], ["Ga", 0.828, 0.1727, 0.6113], ["N", 0.1695, 0.6645, 0.5942], ["N", 0.3334, 0.0045, 0.5942], ["N", 0.16, 0.1648, 0.5945], ["N", 0.3327, 0.495, 0.5937], ["N", 0.503, 0.8291, 0.5946], ["N", 0.4921, 0.3304, 0.595], ["N", 0.6746, 0.67, 0.5949], ["N", 0.8355, 0.0056, 0.5966], ["N", 0.664, 0.1667, 0.5932], ["N", 0.8303, 0.4945, 0.5951], ["N", 0.0074, 0.8342, 0.594], ["N", 0.9973, 0.333, 0.5952], ["Ga", 0.1666, 0.6662, 0.552], ["Ga", 0.3329, 0.0013, 0.552], ["Ga", 0.166, 0.1664, 0.5523], ["Ga", 0.3332, 0.4989, 0.5517], ["Ga", 0.5007, 0.8322, 0.552], ["Ga", 0.4983, 0.3323, 0.5525], ["Ga", 0.6682, 0.6675, 0.5525], ["Ga", 0.8336, 0.0015, 0.5532], ["Ga", 0.6674, 0.1673, 0.5517], ["Ga", 0.8329, 0.4991, 0.5525], ["Ga", 0.001, 0.8336, 0.552], ["Ga", 0.9991, 0.3328, 0.5527], ["N", 0.0, 0.5, 0.5384], ["N", 0.1667, 0.8333, 0.5384], ["N", 0.0, 0.0, 0.5384], ["N", 0.1667, 0.3333, 0.5384], ["N", 0.3333, 0.6667, 0.5384], ["N", 0.3333, 0.1667, 0.5384], ["N", 0.5, 0.5, 0.5384], ["N", 0.6667, 0.8333, 0.5384], ["N", 0.5, 0.0, 0.5384], ["N", 0.6667, 0.3333, 0.5384], ["N", 0.8333, 0.6667, 0.5384], ["N", 0.8333, 0.1667, 0.5384], ["Ga", 0.0, 0.5, 0.4959], ["Ga", 0.1667, 0.8333, 0.4959], ["Ga", 0.0, 0.0, 0.4959], ["Ga", 0.1667, 0.3333, 0.4959], ["Ga", 0.3333, 0.6667, 0.4959], ["Ga", 0.3333, 0.1667, 0.4959], ["Ga", 0.5, 0.5, 0.4959], ["Ga", 0.6667, 0.8333, 0.4959], ["Ga", 0.5, 0.0, 0.4959], ["Ga", 0.6667, 0.3333, 0.4959], ["Ga", 0.8333, 0.6667, 0.4959], ["Ga", 0.8333, 0.1667, 0.4959], ["N", 0.1667, 0.6667, 0.482], ["N", 0.3333, 1.0, 0.482], ["N", 0.1667, 0.1667, 0.482], ["N", 0.3333, 0.5, 0.482], ["N", 0.5, 0.8333, 0.482], ["N", 0.5, 0.3333, 0.482], ["N", 0.6667, 0.6667, 0.482], ["N", 0.8333, 1.0, 0.482], ["N", 0.6667, 0.1667, 0.482], ["N", 0.8333, 0.5, 0.482], ["N", 0.0, 0.8333, 0.482], ["N", 1.0, 0.3333, 0.482], ["Ga", 0.1667, 0.6667, 0.4396], ["Ga", 0.3333, 1.0, 0.4396], ["Ga", 0.1667, 0.1667, 0.4396], ["Ga", 0.3333, 0.5, 0.4396], ["Ga", 0.5, 0.8333, 0.4396], ["Ga", 0.5, 0.3333, 0.4396], ["Ga", 0.6667, 0.6667, 0.4396], ["Ga", 0.8333, 1.0, 0.4396], ["Ga", 0.6667, 0.1667, 0.4396], ["Ga", 0.8333, 0.5, 0.4396], ["Ga", 0.0, 0.8333, 0.4396], ["Ga", 1.0, 0.3333, 0.4396], ["N", 0.0, 0.5, 0.4257], ["N", 0.1667, 0.8333, 0.4257], ["N", 0.0, 0.0, 0.4257], ["N", 0.1667, 0.3333, 0.4257], ["N", 0.3333, 0.6667, 0.4257], ["N", 0.3333, 0.1667, 0.4257], ["N", 0.5, 0.5, 0.4257], ["N", 0.6667, 0.8333, 0.4257], ["N", 0.5, 0.0, 0.4257], ["N", 0.6667, 0.3333, 0.4257], ["N", 0.8333, 0.6667, 0.4257], ["N", 0.8333, 0.1667, 0.4257], ["Ga", 0.0, 0.5, 0.3833], ["Ga", 0.1667, 0.8333, 0.3833], ["Ga", 0.0, 0.0, 0.3833], ["Ga", 0.1667, 0.3333, 0.3833], ["Ga", 0.3333, 0.6667, 0.3833], ["Ga", 0.3333, 0.1667, 0.3833], ["Ga", 0.5, 0.5, 0.3833], ["Ga", 0.6667, 0.8333, 0.3833], ["Ga", 0.5, 0.0, 0.3833], ["Ga", 0.6667, 0.3333, 0.3833], ["Ga", 0.8333, 0.6667, 0.3833], ["Ga", 0.8333, 0.1667, 0.3833], ["N", 0.1667, 0.6667, 0.3694], ["N", 0.3333, 1.0, 0.3694], ["N", 0.1667, 0.1667, 0.3694], ["N", 0.3333, 0.5, 0.3694], ["N", 0.5, 0.8333, 0.3694], ["N", 0.5, 0.3333, 0.3694], ["N", 0.6667, 0.6667, 0.3694], ["N", 0.8333, 1.0, 0.3694], ["N", 0.6667, 0.1667, 0.3694], ["N", 0.8333, 0.5, 0.3694], ["N", 0.0, 0.8333, 0.3694], ["N", 1.0, 0.3333, 0.3694], ["H", 0.3333, 1.0, 0.3472], ["H", 0.1667, 0.1667, 0.3472], ["H", 0.3333, 0.5, 0.3472], ["H", 0.5, 0.8333, 0.3472], ["H", 0.6667, 0.6667, 0.3472], ["H", 0.6667, 0.1667, 0.3472], ["H", 0.8333, 0.5, 0.3472], ["H", 0.0, 0.8333, 0.3472], ["H", 1.0, 0.3333, 0.3472], ["Ga", 0.0037, 0.4999, 0.0009], ["Ga", 0.1677, 0.8346, 0.9984], ["Ga", 0.9969, 0.9955, 0.9995], ["Ga", 0.1697, 0.3314, 0.0018], ["Ga", 0.3357, 0.6587, 0.9999], ["Ga", 0.3327, 0.1587, 0.9998], ["Ga", 0.4973, 0.4934, 0.9989], ["Ga", 0.6678, 0.8321, 0.9982], ["Ga", 0.5019, 0.9976, 0.0009], ["Ga", 0.6688, 0.3316, 0.0007], ["Ga", 0.835, 0.6623, 0.001], ["Ga", 0.8431, 0.1708, 0.0022], ["N", 0.1722, 0.6688, 0.0125], ["N", 0.3345, 0.9942, 0.0142], ["N", 0.1654, 0.1607, 0.0132], ["N", 0.3371, 0.4969, 0.015], ["N", 0.501, 0.8286, 0.0135], ["N", 0.5016, 0.3308, 0.0139], ["N", 0.6654, 0.6634, 0.012], ["N", 0.8318, 0.9971, 0.0138], ["N", 0.6699, 0.1657, 0.0136], ["N", 0.8345, 0.496, 0.0145], ["N", 0.001, 0.8314, 0.0142], ["N", 0.0062, 0.3364, 0.016], ["Ga", 0.168, 0.6678, 0.0556], ["Ga", 0.333, 0.9988, 0.0563], ["Ga", 0.1664, 0.1655, 0.056], ["Ga", 0.3344, 0.5001, 0.0567], ["Ga", 0.5005, 0.8326, 0.0559], ["Ga", 0.5, 0.3333, 0.0561], ["Ga", 0.6661, 0.6662, 0.0554], ["Ga", 0.833, 0.9989, 0.0562], ["Ga", 0.6669, 0.1668, 0.0564], ["Ga", 0.8336, 0.4993, 0.0566], ["Ga", 0.0006, 0.8334, 0.0562], ["Ga", 0.0012, 0.3342, 0.0573], ["N", 0.0, 0.5, 0.0702], ["N", 0.1667, 0.8333, 0.0702], ["N", 0.0, 0.0, 0.0702], ["N", 0.1667, 0.3333, 0.0702], ["N", 0.3333, 0.6667, 0.0702], ["N", 0.3333, 0.1667, 0.0702], ["N", 0.5, 0.5, 0.0702], ["N", 0.6667, 0.8333, 0.0702], ["N", 0.5, 0.0, 0.0702], ["N", 0.6667, 0.3333, 0.0702], ["N", 0.8333, 0.6667, 0.0702], ["N", 0.8333, 0.1667, 0.0702], ["Ga", 0.0, 0.5, 0.1127], ["Ga", 0.1667, 0.8333, 0.1127], ["Ga", 0.0, 0.0, 0.1127], ["Ga", 0.1667, 0.3333, 0.1127], ["Ga", 0.3333, 0.6667, 0.1127], ["Ga", 0.3333, 0.1667, 0.1127], ["Ga", 0.5, 0.5, 0.1127], ["Ga", 0.6667, 0.8333, 0.1127], ["Ga", 0.5, 0.0, 0.1127], ["Ga", 0.6667, 0.3333, 0.1127], ["Ga", 0.8333, 0.6667, 0.1127], ["Ga", 0.8333, 0.1667, 0.1127], ["N", 0.1667, 0.6667, 0.1266], ["N", 0.3333, 1.0, 0.1266], ["N", 0.1667, 0.1667, 0.1266], ["N", 0.3333, 0.5, 0.1266], ["N", 0.5, 0.8333, 0.1266], ["N", 0.5, 0.3333, 0.1266], ["N", 0.6667, 0.6667, 0.1266], ["N", 0.8333, 1.0, 0.1266], ["N", 0.6667, 0.1667, 0.1266], ["N", 0.8333, 0.5, 0.1266], ["N", 0.0, 0.8333, 0.1266], ["N", 1.0, 0.3333, 0.1266], ["Ga", 0.1667, 0.6667, 0.169], ["Ga", 0.3333, 1.0, 0.169], ["Ga", 0.1667, 0.1667, 0.169], ["Ga", 0.3333, 0.5, 0.169], ["Ga", 0.5, 0.8333, 0.169], ["Ga", 0.5, 0.3333, 0.169], ["Ga", 0.6667, 0.6667, 0.169], ["Ga", 0.8333, 1.0, 0.169], ["Ga", 0.6667, 0.1667, 0.169], ["Ga", 0.8333, 0.5, 0.169], ["Ga", 0.0, 0.8333, 0.169], ["Ga", 1.0, 0.3333, 0.169], ["N", 0.0, 0.5, 0.1829], ["N", 0.1667, 0.8333, 0.1829], ["N", 0.0, 0.0, 0.1829], ["N", 0.1667, 0.3333, 0.1829], ["N", 0.3333, 0.6667, 0.1829], ["N", 0.3333, 0.1667, 0.1829], ["N", 0.5, 0.5, 0.1829], ["N", 0.6667, 0.8333, 0.1829], ["N", 0.5, 0.0, 0.1829], ["N", 0.6667, 0.3333, 0.1829], ["N", 0.8333, 0.6667, 0.1829], ["N", 0.8333, 0.1667, 0.1829], ["Ga", 0.0, 0.5, 0.2253], ["Ga", 0.1667, 0.8333, 0.2253], ["Ga", 0.0, 0.0, 0.2253], ["Ga", 0.1667, 0.3333, 0.2253], ["Ga", 0.3333, 0.6667, 0.2253], ["Ga", 0.3333, 0.1667, 0.2253], ["Ga", 0.5, 0.5, 0.2253], ["Ga", 0.6667, 0.8333, 0.2253], ["Ga", 0.5, 0.0, 0.2253], ["Ga", 0.6667, 0.3333, 0.2253], ["Ga", 0.8333, 0.6667, 0.2253], ["Ga", 0.8333, 0.1667, 0.2253], ["N", 0.1667, 0.6667, 0.2392], ["N", 0.3333, 1.0, 0.2392], ["N", 0.1667, 0.1667, 0.2392], ["N", 0.3333, 0.5, 0.2392], ["N", 0.5, 0.8333, 0.2392], ["N", 0.5, 0.3333, 0.2392], ["N", 0.6667, 0.6667, 0.2392], ["N", 0.8333, 1.0, 0.2392], ["N", 0.6667, 0.1667, 0.2392], ["N", 0.8333, 0.5, 0.2392], ["N", 0.0, 0.8333, 0.2392], ["N", 1.0, 0.3333, 0.2392], ["H", 0.3333, 1.0, 0.2614], ["H", 0.1667, 0.1667, 0.2614], ["H", 0.3333, 0.5, 0.2614], ["H", 0.5, 0.8333, 0.2614], ["H", 0.6667, 0.6667, 0.2614], ["H", 0.6667, 0.1667, 0.2614], ["H", 0.8333, 0.5, 0.2614], ["H", 0.0, 0.8333, 0.2614], ["H", 1.0, 0.3333, 0.2614], ["O", 0.7712, 0.8049, 0.817], ["Al", 0.5713, 0.4679, 0.8949], ["Al", 0.3627, 0.3005, 0.7237], ["O", 0.6108, 0.1352, 0.8963], ["O", 0.4301, 0.0651, 0.6872], ["O", 0.3594, 0.1511, 0.9617], ["O", 0.1475, 0.1756, 0.8972], ["O", 0.8797, 0.3356, 0.9168], ["O", 0.2507, 0.4143, 0.8577], ["O", 0.5624, 0.63, 0.7883], ["O", 0.1752, 0.3632, 0.963], ["O", 0.9111, 0.675, 0.6452], ["Al", 0.0641, 0.4867, 0.7238], ["O", 0.0286, 0.512, 0.649], ["Al", 0.1594, 0.8923, 0.7807], ["O", 0.0788, 0.4131, 0.7568], ["O", 0.2819, 0.0179, 0.8897], ["Al", 0.1246, 0.28, 0.8355], ["O", 0.9946, 0.8975, 0.8667], ["Al", 0.4253, 0.5398, 0.8646], ["Al", 0.5544, 0.3469, 0.8318], ["O", 0.6765, 0.1714, 0.699], ["O", 0.4508, 0.3114, 0.6911], ["Al", 0.9471, 0.9411, 0.7405], ["O", 0.3757, 0.6511, 0.9598], ["Al", 0.329, 0.4868, 0.9394], ["O", 0.6591, 0.8408, 0.9564], ["Al", 0.9241, 0.8229, 0.8322], ["Al", 0.3033, 0.1199, 0.6839], ["Al", 0.4278, 0.7997, 0.7196], ["O", 0.26, 0.1557, 0.6488], ["Al", 0.1246, 0.8023, 0.7188], ["Al", 0.8973, 0.7275, 0.8872], ["O", 0.9923, 0.9582, 0.6495], ["O", 0.8414, 0.1864, 0.7906], ["Al", 0.9952, 0.2304, 0.7672], ["In", 0.856, 0.5055, 0.9335], ["O", 0.5398, 0.467, 0.8572], ["O", 0.3584, 0.4068, 0.7487], ["O", 0.1662, 0.437, 0.9163], ["O", 0.4794, 0.815, 0.6836], ["Al", 0.177, 0.5021, 0.6635], ["O", 0.9338, 0.1185, 0.6801], ["O", 0.5265, 0.9662, 0.7375], ["O", 0.7861, 0.1944, 0.6485], ["O", 0.2087, 0.8398, 0.6479], ["O", 0.499, 0.6977, 0.8487], ["O", 0.6598, 0.3292, 0.9584], ["Al", 0.7431, 0.7103, 0.7786], ["O", 0.923, 0.3998, 0.6987], ["O", 0.062, 0.8652, 0.7476], ["O", 0.2744, 0.0737, 0.7845], ["Al", 0.5273, 0.1139, 0.7217], ["O", 0.2935, 0.5892, 0.7927], ["O", 0.0125, 0.5263, 0.8096], ["Al", 0.1382, 0.1067, 0.7976], ["Al", 0.1243, 0.5611, 0.7815], ["O", 0.7514, 0.5534, 0.9007], ["O", 0.341, 0.6295, 0.6469], ["Al", 0.8178, 0.9304, 0.9349], ["O", 0.5751, 0.6367, 0.698], ["O", 0.4614, 0.4476, 0.9584], ["O", 0.1146, 0.2633, 0.7988], ["Al", 0.0245, 0.3599, 0.9444], ["O", 0.8872, 0.6599, 0.8495], ["Al", 0.5928, 0.7539, 0.8178], ["O", 0.7824, 0.041, 0.9144], ["Al", 0.6197, 0.1573, 0.6621], ["O", 0.4784, 0.1935, 0.8505], ["O", 0.527, 0.5301, 0.647], ["O", 0.1522, 0.3371, 0.6492], ["O", 0.4872, 0.3388, 0.798], ["O", 0.2826, 0.8138, 0.7089], ["O", 0.9541, 0.9538, 0.9605], ["Al", 0.9068, 0.5342, 0.6743], ["O", 0.8771, 0.2026, 0.9631], ["O", 0.0487, 0.9112, 0.8055], ["In", 0.2421, 0.8523, 0.9186], ["Al", 0.4026, 0.5505, 0.7686], ["Al", 0.3877, 0.773, 0.7825], ["Al", 0.8667, 0.563, 0.7578], ["Al", 0.9756, 0.8127, 0.9439], ["O", 0.5789, 0.1441, 0.7816], ["O", 0.8713, 0.1547, 0.735], ["O", 0.201, 0.5264, 0.7001], ["O", 0.7321, 0.3754, 0.8232], ["O", 0.8538, 0.6392, 0.7918], ["O", 0.5006, 0.9963, 0.6443], ["Al", 0.7463, 0.2802, 0.791], ["Al", 0.7363, 0.6626, 0.7077], ["O", 0.0067, 0.6913, 0.6931], ["O", 0.861, 0.8538, 0.7037], ["O", 0.7643, 0.6312, 0.7434], ["O", 0.1559, 0.9478, 0.6929], ["O", 0.1614, 0.1395, 0.838], ["Al", 0.8463, 0.9359, 0.6715], ["Al", 0.8533, 0.2116, 0.6997], ["O", 0.2373, 0.7879, 0.7822], ["O", 0.8608, 0.8213, 0.9155], ["O", 0.9946, 0.2591, 0.8623], ["O", 0.2044, 0.1954, 0.7024], ["Al", 0.4861, 0.3038, 0.9477], ["Al", 0.8771, 0.5465, 0.8215], ["Al", 0.1177, 0.1842, 0.6693], ["O", 0.5229, 0.984, 0.9612], ["O", 0.022, 0.7221, 0.9122], ["Al", 0.3655, 0.8872, 0.6713], ["O", 0.4182, 0.7019, 0.7492], ["O", 0.4024, 0.8204, 0.9138], ["O", 0.5526, 0.8697, 0.7982], ["Al", 0.4521, 0.1945, 0.7779], ["O", 0.146, 0.8536, 0.9588], ["O", 0.6175, 0.3113, 0.6477], ["Al", 0.0514, 0.8264, 0.6649], ["Al", 0.4639, 0.1508, 0.8858], ["In", 0.8077, 0.1833, 0.8822], ["O", 0.0458, 0.0937, 0.7618], ["In", 0.6924, 0.1524, 0.9396], ["Al", 0.1523, 0.0586, 0.873], ["O", 0.4387, 0.1944, 0.7387], ["O", 0.4435, 0.5222, 0.9041], ["O", 0.6891, 0.8305, 0.6506], ["O", 0.8526, 0.6559, 0.9616], ["O", 0.047, 0.619, 0.7447], ["Al", 0.1431, 0.3228, 0.8886], ["Al", 0.5792, 0.4304, 0.6689], ["Al", 0.5186, 0.6869, 0.6672], ["In", 0.6969, 0.0103, 0.7661], ["O", 0.4976, 0.298, 0.9096], ["Al", 0.4917, 0.8213, 0.9446], ["O", 0.7962, 0.3888, 0.7612], ["O", 0.7856, 0.8701, 0.7597], ["O", 0.7424, 0.5252, 0.6866], ["O", 0.0076, 0.4974, 0.9609]]}, "structure_after_r2scan": {"lattice_angstrom": [[9.567, 5.524, 0.0], [-9.567, 5.524, 0.0], [0.0, 0.0, 46.102]], "sites_fractional": [["Ga", 0.0001, 0.5024, 0.6094], ["Ga", 0.1756, 0.8352, 0.6082], ["Ga", 0.9995, 0.9986, 0.6084], ["Ga", 0.164, 0.3342, 0.6083], ["Ga", 0.3349, 0.6632, 0.6077], ["Ga", 0.3241, 0.1671, 0.6103], ["Ga", 0.5023, 0.5047, 0.608], ["Ga", 0.6725, 0.8374, 0.6097], ["Ga", 0.4993, 0.0, 0.6055], ["Ga", 0.6594, 0.3316, 0.6076], ["Ga", 0.8424, 0.6706, 0.6089], ["Ga", 0.8272, 0.1747, 0.6106], ["N", 0.1693, 0.6666, 0.5946], ["N", 0.3334, 0.006, 0.5942], ["N", 0.1605, 0.1672, 0.5945], ["N", 0.3327, 0.4969, 0.5939], ["N", 0.5024, 0.8309, 0.595], ["N", 0.4927, 0.3328, 0.595], ["N", 0.6746, 0.6722, 0.595], ["N", 0.8347, 0.0068, 0.5965], ["N", 0.6629, 0.1688, 0.593], ["N", 0.8312, 0.4978, 0.5954], ["N", 0.0077, 0.838, 0.5944], ["N", 0.998, 0.3354, 0.5952], ["Ga", 0.1668, 0.6665, 0.5523], ["Ga", 0.3329, 0.0014, 0.5522], ["Ga", 0.166, 0.1669, 0.5524], ["Ga", 0.333, 0.499, 0.552], ["Ga", 0.5006, 0.8325, 0.5523], ["Ga", 0.4983, 0.3327, 0.5526], ["Ga", 0.6683, 0.6678, 0.5526], ["Ga", 0.8336, 0.0015, 0.5532], ["Ga", 0.6669, 0.1675, 0.5517], ["Ga", 0.8332, 0.4996, 0.5527], ["Ga", 0.0012, 0.8341, 0.5523], ["Ga", 0.9993, 0.3334, 0.5528], ["N", 0.0, 0.5, 0.5384], ["N", 0.1667, 0.8333, 0.5384], ["N", 0.0, 0.0, 0.5384], ["N", 0.1667, 0.3333, 0.5384], ["N", 0.3333, 0.6667, 0.5384], ["N", 0.3333, 0.1667, 0.5384], ["N", 0.5, 0.5, 0.5384], ["N", 0.6667, 0.8333, 0.5384], ["N", 0.5, 0.0, 0.5384], ["N", 0.6667, 0.3333, 0.5384], ["N", 0.8333, 0.6667, 0.5384], ["N", 0.8333, 0.1667, 0.5384], ["Ga", 0.0, 0.5, 0.4959], ["Ga", 0.1667, 0.8333, 0.4959], ["Ga", 0.0, 0.0, 0.4959], ["Ga", 0.1667, 0.3333, 0.4959], ["Ga", 0.3333, 0.6667, 0.4959], ["Ga", 0.3333, 0.1667, 0.4959], ["Ga", 0.5, 0.5, 0.4959], ["Ga", 0.6667, 0.8333, 0.4959], ["Ga", 0.5, 0.0, 0.4959], ["Ga", 0.6667, 0.3333, 0.4959], ["Ga", 0.8333, 0.6667, 0.4959], ["Ga", 0.8333, 0.1667, 0.4959], ["N", 0.1667, 0.6667, 0.482], ["N", 0.3333, 1.0, 0.482], ["N", 0.1667, 0.1667, 0.482], ["N", 0.3333, 0.5, 0.482], ["N", 0.5, 0.8333, 0.482], ["N", 0.5, 0.3333, 0.482], ["N", 0.6667, 0.6667, 0.482], ["N", 0.8333, 1.0, 0.482], ["N", 0.6667, 0.1667, 0.482], ["N", 0.8333, 0.5, 0.482], ["N", 0.0, 0.8333, 0.482], ["N", 1.0, 0.3333, 0.482], ["Ga", 0.1667, 0.6667, 0.4396], ["Ga", 0.3333, 1.0, 0.4396], ["Ga", 0.1667, 0.1667, 0.4396], ["Ga", 0.3333, 0.5, 0.4396], ["Ga", 0.5, 0.8333, 0.4396], ["Ga", 0.5, 0.3333, 0.4396], ["Ga", 0.6667, 0.6667, 0.4396], ["Ga", 0.8333, 1.0, 0.4396], ["Ga", 0.6667, 0.1667, 0.4396], ["Ga", 0.8333, 0.5, 0.4396], ["Ga", 0.0, 0.8333, 0.4396], ["Ga", 1.0, 0.3333, 0.4396], ["N", 0.0, 0.5, 0.4257], ["N", 0.1667, 0.8333, 0.4257], ["N", 0.0, 0.0, 0.4257], ["N", 0.1667, 0.3333, 0.4257], ["N", 0.3333, 0.6667, 0.4257], ["N", 0.3333, 0.1667, 0.4257], ["N", 0.5, 0.5, 0.4257], ["N", 0.6667, 0.8333, 0.4257], ["N", 0.5, 0.0, 0.4257], ["N", 0.6667, 0.3333, 0.4257], ["N", 0.8333, 0.6667, 0.4257], ["N", 0.8333, 0.1667, 0.4257], ["Ga", 0.0, 0.5, 0.3833], ["Ga", 0.1667, 0.8333, 0.3833], ["Ga", 0.0, 0.0, 0.3833], ["Ga", 0.1667, 0.3333, 0.3833], ["Ga", 0.3333, 0.6667, 0.3833], ["Ga", 0.3333, 0.1667, 0.3833], ["Ga", 0.5, 0.5, 0.3833], ["Ga", 0.6667, 0.8333, 0.3833], ["Ga", 0.5, 0.0, 0.3833], ["Ga", 0.6667, 0.3333, 0.3833], ["Ga", 0.8333, 0.6667, 0.3833], ["Ga", 0.8333, 0.1667, 0.3833], ["N", 0.1667, 0.6667, 0.3694], ["N", 0.3333, 1.0, 0.3694], ["N", 0.1667, 0.1667, 0.3694], ["N", 0.3333, 0.5, 0.3694], ["N", 0.5, 0.8333, 0.3694], ["N", 0.5, 0.3333, 0.3694], ["N", 0.6667, 0.6667, 0.3694], ["N", 0.8333, 1.0, 0.3694], ["N", 0.6667, 0.1667, 0.3694], ["N", 0.8333, 0.5, 0.3694], ["N", 0.0, 0.8333, 0.3694], ["N", 1.0, 0.3333, 0.3694], ["H", 0.3333, 1.0, 0.3472], ["H", 0.1667, 0.1667, 0.3472], ["H", 0.3333, 0.5, 0.3472], ["H", 0.5, 0.8333, 0.3472], ["H", 0.6667, 0.6667, 0.3472], ["H", 0.6667, 0.1667, 0.3472], ["H", 0.8333, 0.5, 0.3472], ["H", 0.0, 0.8333, 0.3472], ["H", 1.0, 0.3333, 0.3472], ["Ga", 0.0023, 0.501, 0.0008], ["Ga", 0.166, 0.8356, 0.9984], ["Ga", 0.9955, 0.9963, 0.9995], ["Ga", 0.1683, 0.3326, 0.0017], ["Ga", 0.3349, 0.6601, 0.0], ["Ga", 0.3315, 0.1594, 0.9997], ["Ga", 0.4955, 0.4943, 0.999], ["Ga", 0.6668, 0.8332, 0.9982], ["Ga", 0.5004, 0.9983, 0.001], ["Ga", 0.6674, 0.3328, 0.0006], ["Ga", 0.8339, 0.6633, 0.0009], ["Ga", 0.8418, 0.1718, 0.002], ["N", 0.1711, 0.6697, 0.0125], ["N", 0.3333, 0.9951, 0.0143], ["N", 0.1645, 0.1619, 0.0131], ["N", 0.3359, 0.498, 0.0151], ["N", 0.5004, 0.8299, 0.0136], ["N", 0.5004, 0.3317, 0.0139], ["N", 0.6643, 0.6644, 0.0119], ["N", 0.8307, 0.9983, 0.0138], ["N", 0.6687, 0.1667, 0.0136], ["N", 0.8334, 0.4971, 0.0144], ["N", 0.9997, 0.8322, 0.0143], ["N", 0.0049, 0.3373, 0.0159], ["Ga", 0.1678, 0.6679, 0.0556], ["Ga", 0.3329, 0.999, 0.0562], ["Ga", 0.1662, 0.1657, 0.0559], ["Ga", 0.334, 0.5, 0.0567], ["Ga", 0.5003, 0.8327, 0.056], ["Ga", 0.5, 0.3334, 0.0561], ["Ga", 0.6658, 0.6664, 0.0554], ["Ga", 0.8328, 0.9992, 0.0561], ["Ga", 0.6668, 0.1669, 0.0563], ["Ga", 0.8333, 0.4994, 0.0565], ["Ga", 0.0005, 0.8335, 0.0562], ["Ga", 0.0009, 0.3343, 0.0572], ["N", 0.0, 0.5, 0.0702], ["N", 0.1667, 0.8333, 0.0702], ["N", 0.0, 0.0, 0.0702], ["N", 0.1667, 0.3333, 0.0702], ["N", 0.3333, 0.6667, 0.0702], ["N", 0.3333, 0.1667, 0.0702], ["N", 0.5, 0.5, 0.0702], ["N", 0.6667, 0.8333, 0.0702], ["N", 0.5, 0.0, 0.0702], ["N", 0.6667, 0.3333, 0.0702], ["N", 0.8333, 0.6667, 0.0702], ["N", 0.8333, 0.1667, 0.0702], ["Ga", 0.0, 0.5, 0.1127], ["Ga", 0.1667, 0.8333, 0.1127], ["Ga", 0.0, 0.0, 0.1127], ["Ga", 0.1667, 0.3333, 0.1127], ["Ga", 0.3333, 0.6667, 0.1127], ["Ga", 0.3333, 0.1667, 0.1127], ["Ga", 0.5, 0.5, 0.1127], ["Ga", 0.6667, 0.8333, 0.1127], ["Ga", 0.5, 0.0, 0.1127], ["Ga", 0.6667, 0.3333, 0.1127], ["Ga", 0.8333, 0.6667, 0.1127], ["Ga", 0.8333, 0.1667, 0.1127], ["N", 0.1667, 0.6667, 0.1266], ["N", 0.3333, 1.0, 0.1266], ["N", 0.1667, 0.1667, 0.1266], ["N", 0.3333, 0.5, 0.1266], ["N", 0.5, 0.8333, 0.1266], ["N", 0.5, 0.3333, 0.1266], ["N", 0.6667, 0.6667, 0.1266], ["N", 0.8333, 1.0, 0.1266], ["N", 0.6667, 0.1667, 0.1266], ["N", 0.8333, 0.5, 0.1266], ["N", 0.0, 0.8333, 0.1266], ["N", 1.0, 0.3333, 0.1266], ["Ga", 0.1667, 0.6667, 0.169], ["Ga", 0.3333, 1.0, 0.169], ["Ga", 0.1667, 0.1667, 0.169], ["Ga", 0.3333, 0.5, 0.169], ["Ga", 0.5, 0.8333, 0.169], ["Ga", 0.5, 0.3333, 0.169], ["Ga", 0.6667, 0.6667, 0.169], ["Ga", 0.8333, 1.0, 0.169], ["Ga", 0.6667, 0.1667, 0.169], ["Ga", 0.8333, 0.5, 0.169], ["Ga", 0.0, 0.8333, 0.169], ["Ga", 1.0, 0.3333, 0.169], ["N", 0.0, 0.5, 0.1829], ["N", 0.1667, 0.8333, 0.1829], ["N", 0.0, 0.0, 0.1829], ["N", 0.1667, 0.3333, 0.1829], ["N", 0.3333, 0.6667, 0.1829], ["N", 0.3333, 0.1667, 0.1829], ["N", 0.5, 0.5, 0.1829], ["N", 0.6667, 0.8333, 0.1829], ["N", 0.5, 0.0, 0.1829], ["N", 0.6667, 0.3333, 0.1829], ["N", 0.8333, 0.6667, 0.1829], ["N", 0.8333, 0.1667, 0.1829], ["Ga", 0.0, 0.5, 0.2253], ["Ga", 0.1667, 0.8333, 0.2253], ["Ga", 0.0, 0.0, 0.2253], ["Ga", 0.1667, 0.3333, 0.2253], ["Ga", 0.3333, 0.6667, 0.2253], ["Ga", 0.3333, 0.1667, 0.2253], ["Ga", 0.5, 0.5, 0.2253], ["Ga", 0.6667, 0.8333, 0.2253], ["Ga", 0.5, 0.0, 0.2253], ["Ga", 0.6667, 0.3333, 0.2253], ["Ga", 0.8333, 0.6667, 0.2253], ["Ga", 0.8333, 0.1667, 0.2253], ["N", 0.1667, 0.6667, 0.2392], ["N", 0.3333, 1.0, 0.2392], ["N", 0.1667, 0.1667, 0.2392], ["N", 0.3333, 0.5, 0.2392], ["N", 0.5, 0.8333, 0.2392], ["N", 0.5, 0.3333, 0.2392], ["N", 0.6667, 0.6667, 0.2392], ["N", 0.8333, 1.0, 0.2392], ["N", 0.6667, 0.1667, 0.2392], ["N", 0.8333, 0.5, 0.2392], ["N", 0.0, 0.8333, 0.2392], ["N", 1.0, 0.3333, 0.2392], ["H", 0.3333, 1.0, 0.2614], ["H", 0.1667, 0.1667, 0.2614], ["H", 0.3333, 0.5, 0.2614], ["H", 0.5, 0.8333, 0.2614], ["H", 0.6667, 0.6667, 0.2614], ["H", 0.6667, 0.1667, 0.2614], ["H", 0.8333, 0.5, 0.2614], ["H", 0.0, 0.8333, 0.2614], ["H", 1.0, 0.3333, 0.2614], ["O", 0.7663, 0.8114, 0.818], ["Al", 0.5694, 0.4737, 0.8952], ["Al", 0.3606, 0.3083, 0.7237], ["O", 0.6064, 0.1403, 0.8966], ["O", 0.4279, 0.071, 0.6877], ["O", 0.3577, 0.1527, 0.9615], ["O", 0.1446, 0.1818, 0.8977], ["O", 0.8782, 0.3385, 0.9166], ["O", 0.2482, 0.4205, 0.8582], ["O", 0.5576, 0.6369, 0.7888], ["O", 0.1725, 0.3663, 0.9631], ["O", 0.9106, 0.685, 0.6459], ["Al", 0.0631, 0.4947, 0.7244], ["O", 0.0266, 0.5162, 0.6496], ["Al", 0.1566, 0.9016, 0.7811], ["O", 0.0742, 0.4184, 0.7573], ["O", 0.2781, 0.0236, 0.8904], ["Al", 0.1214, 0.2875, 0.8357], ["O", 0.9929, 0.9039, 0.8669], ["Al", 0.4226, 0.5464, 0.8651], ["Al", 0.5504, 0.3534, 0.8322], ["O", 0.6757, 0.1801, 0.6988], ["O", 0.4509, 0.3176, 0.6914], ["Al", 0.9417, 0.9467, 0.7413], ["O", 0.3753, 0.6539, 0.96], ["Al", 0.3264, 0.4899, 0.9395], ["O", 0.6578, 0.8447, 0.9565], ["Al", 0.9204, 0.829, 0.8324], ["Al", 0.3037, 0.1281, 0.6838], ["Al", 0.4271, 0.8101, 0.7205], ["O", 0.2618, 0.1593, 0.6485], ["Al", 0.1237, 0.8131, 0.7191], ["Al", 0.8959, 0.7335, 0.8872], ["O", 0.9931, 0.9755, 0.6504], ["O", 0.8364, 0.1931, 0.7921], ["Al", 0.9895, 0.2369, 0.7682], ["In", 0.8544, 0.5083, 0.9331], ["O", 0.5377, 0.475, 0.8576], ["O", 0.3568, 0.4169, 0.7483], ["O", 0.1641, 0.4421, 0.9166], ["O", 0.4759, 0.82, 0.6842], ["Al", 0.174, 0.5031, 0.6641], ["O", 0.9277, 0.1243, 0.6821], ["O", 0.5274, 0.9774, 0.7375], ["O", 0.7844, 0.1968, 0.6475], ["O", 0.2079, 0.8447, 0.6484], ["O", 0.4955, 0.7052, 0.8496], ["O", 0.6567, 0.3315, 0.9585], ["Al", 0.7384, 0.7165, 0.7792], ["O", 0.9208, 0.4069, 0.6998], ["O", 0.0594, 0.8736, 0.7478], ["O", 0.2698, 0.0832, 0.7847], ["Al", 0.5262, 0.1236, 0.7216], ["O", 0.288, 0.5958, 0.7929], ["O", 0.0083, 0.533, 0.8103], ["Al", 0.1328, 0.1141, 0.7979], ["Al", 0.1182, 0.5662, 0.7818], ["O", 0.7494, 0.5584, 0.9009], ["O", 0.3389, 0.63, 0.6474], ["Al", 0.8161, 0.9345, 0.9348], ["O", 0.5731, 0.6421, 0.6984], ["O", 0.4573, 0.4483, 0.9587], ["O", 0.1121, 0.2724, 0.7991], ["Al", 0.0219, 0.3625, 0.9443], ["O", 0.8843, 0.6664, 0.8499], ["Al", 0.5879, 0.7597, 0.8184], ["O", 0.7776, 0.0428, 0.9141], ["Al", 0.622, 0.1638, 0.6619], ["O", 0.4714, 0.2004, 0.851], ["O", 0.5272, 0.5345, 0.6473], ["O", 0.1473, 0.3369, 0.6495], ["O", 0.4846, 0.3471, 0.7985], ["O", 0.2809, 0.822, 0.7099], ["O", 0.9518, 0.9561, 0.9606], ["Al", 0.9063, 0.5404, 0.6752], ["O", 0.8744, 0.2047, 0.9629], ["O", 0.0439, 0.9182, 0.8056], ["In", 0.2404, 0.8566, 0.9184], ["Al", 0.3983, 0.5582, 0.7688], ["Al", 0.3822, 0.7801, 0.7836], ["Al", 0.8628, 0.5688, 0.7587], ["Al", 0.9734, 0.8154, 0.9438], ["O", 0.5723, 0.1488, 0.7833], ["O", 0.8636, 0.1611, 0.7368], ["O", 0.1978, 0.5305, 0.7006], ["O", 0.7281, 0.3807, 0.8245], ["O", 0.8481, 0.6451, 0.7926], ["O", 0.4988, 0.0028, 0.6448], ["Al", 0.7398, 0.2854, 0.7921], ["Al", 0.734, 0.6684, 0.7082], ["O", 0.0072, 0.6978, 0.6937], ["O", 0.8579, 0.8596, 0.7042], ["O", 0.7632, 0.6393, 0.7439], ["O", 0.1543, 0.9554, 0.6929], ["O", 0.156, 0.1459, 0.8383], ["Al", 0.8414, 0.943, 0.6724], ["Al", 0.8509, 0.2186, 0.7018], ["O", 0.2348, 0.7984, 0.7829], ["O", 0.8591, 0.8254, 0.9156], ["O", 0.9915, 0.2655, 0.8627], ["O", 0.2034, 0.2025, 0.7021], ["Al", 0.4833, 0.3062, 0.9476], ["Al", 0.8724, 0.5521, 0.8221], ["Al", 0.1089, 0.1807, 0.6694], ["O", 0.5198, 0.9855, 0.9612], ["O", 0.0205, 0.7265, 0.9122], ["Al", 0.364, 0.8943, 0.6721], ["O", 0.4164, 0.7122, 0.75], ["O", 0.398, 0.8202, 0.914], ["O", 0.5472, 0.876, 0.7993], ["Al", 0.4483, 0.2022, 0.7784], ["O", 0.1434, 0.855, 0.9589], ["O", 0.6195, 0.318, 0.6479], ["Al", 0.0511, 0.8324, 0.6654], ["Al", 0.4595, 0.1559, 0.8859], ["In", 0.8022, 0.1859, 0.8817], ["O", 0.0388, 0.0996, 0.7625], ["In", 0.6891, 0.1546, 0.9393], ["Al", 0.1494, 0.0655, 0.8732], ["O", 0.4378, 0.2031, 0.7391], ["O", 0.4417, 0.5279, 0.9047], ["O", 0.6864, 0.8356, 0.651], ["O", 0.8516, 0.658, 0.9616], ["O", 0.0429, 0.6234, 0.7462], ["Al", 0.1396, 0.3285, 0.8887], ["Al", 0.5796, 0.4358, 0.6692], ["Al", 0.5157, 0.6914, 0.6679], ["In", 0.6916, 0.0172, 0.7673], ["O", 0.4947, 0.3036, 0.9097], ["Al", 0.4896, 0.8235, 0.9445], ["O", 0.7875, 0.3945, 0.7625], ["O", 0.78, 0.8759, 0.7603], ["O", 0.7419, 0.5312, 0.6872], ["O", 0.004, 0.4989, 0.961]]}, "definitions": "The barrier for holes is the channel's valence edge less the insulator's, and that for electrons is the insulator's conduction edge less the channel's. By our own rule, the glass's valence edge passes over one filled level for every 20 anions, which in oxides usually puts it 0.2 to 0.7 eV under the highest, and with nitrogen can put it further. Its conduction edge passes over up to as many empty levels that are spread over fewer than ten atoms.", "run_times": ["r²SCAN and HSE06 on the channel's crystal (4 atoms): 11 s on 16 vCPUs (Intel Xeon).", "melt, quench and vibrations of the glass with PET-MAD, 6 runs (125 atoms): 2,133 to 3,824 s each on 4 vCPUs (AMD EPYC, Intel Xeon).", "r²SCAN relaxation of the glass in the DFT code, 6 runs (125 atoms): 81 to 755 s each on 16 vCPUs (AMD EPYC, Intel Xeon).", "levels of the glass in the DFT code, once with HSE06 and twice with dielectric-dependent PBE0, 6 runs (125 atoms): 150 to 313 s each on 16 vCPUs (AMD EPYC, Intel Xeon).", "melt and quench of the insulator on the channel with PET-MAD, 10 runs (302 atoms): 1,565 to 1,977 s each on 16 vCPUs (AMD EPYC).", "r²SCAN relaxation of the stack in the DFT code, 10 runs (392 atoms): 258 to 489 s each on 16 vCPUs (AMD EPYC, Intel Xeon)."]}